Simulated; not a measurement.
{"film": "TaN", "face": "ε-TaN(10-11)", "precursor": "TaBr5", "co_reactants": ["H2", "NH3"], "about": "A calculated cycle of thermal atomic layer deposition (ALD), in growth on one face of the film itself, so it says nothing of nucleation on another material. Its values are calculated, and use a measurement only where they say so. The precursor and the process may never have been tried, and volatility wasn't calculated. * marks an adsorbed species, (g) a gas and (s) a solid. Formulas show which atoms are joined, and no multiple bonds.", "caveat": "In rev-vdW-DF2's tests of this slab with Cl, CO and an adatom, a finer k-mesh than the energies' moved an energy of adsorption by up to 0.02 eV (0.7%), a wider cell (where the site was the same) by 0.006 eV (0.3%), and more held layers by 0.03 eV (1.1%), where the percentages are of those energies' mean size. Vibrations are taken on a rigid slab, so by the reduced mass the stretch of a bond to one of its N, other than H's, can be a quarter or more too low. The film is taken to be this form of the crystal, though it may grow in another, or be amorphous.", "series": ["Thermal ALD on ε-TaN(10-11) with H2 and then NH3, in which the metal's precursor changes", "Thermal ALD on ε-TaN(10-11) from TaBr5, in which the co-reactant changes", "Thermal ALD from TaBr5 and H2 and then NH3, in which the film or its face changes"], "conditions": "TaBr5 at 10 Pa for 2 s, then H2 at 100 Pa for 10 s, then NH3 at 100 Pa for 10 s, each followed by 5 s in vacuum.", "method": {"slab": "The slab was cut from the crystal at rev-vdW-DF2's lattice (a = 5.210, c = 2.913 Å), and is 9.2 Å thick, with its lowest 58% of atoms held and N outermost. In rev-vdW-DF2 it had the lowest surface energy of 12 endings with the film's own formula, of 4 low-index faces that aren't polar, each in its smallest cell.", "dft": "Plane-wave PAW DFT in our DFT code. Each adsorbed fragment and each step was calculated alone on a slab about 11 to 14 Å wide. Learned potentials proposed poses and paths, and rev-vdW-DF2 gave the structures and the adsorbates' harmonic vibrations. r²SCAN+rVV10, optB88-vdW and RPBE are single points on those. optB88-vdW is close kin to rev-vdW-DF2, so their agreement shows little. RPBE has no dispersion, and can leave a molecule unbound on those structures, which acts as a false barrier to its landing, so its kinetics means little for bulky precursors.", "network": "The steps were listed by rule: the loss of each ligand, the scissions of small fragments, chosen transfers of H and of ligands, and the ways to volatile products. A step outside that list may be faster. A metal complex or silane that any of our cycles doses is taken only in the pose in which it lands, even where a step makes it on the face. Some have a form that is lower by 0.2 to about 2 eV, so such a step can be far too slow. On a nitride the metal can also take one NH3, or a fragment of it, which may have fewer H as ligands leave. It keeps that while its other ligands leave in one assumed order. The metal and its N then join a nitride as at a kink, bare or with one adsorbed O, or in the further run with one halogen, and nitrides can grow in every run. No N bridges two adsorbed metal atoms, and the slab's own N can be bonded to, but leaves only by way of the solid. An amine or a hydrazine gives the metal N only by breaking on the face. For crowding, species with only N, H and the metal count as a co-reactant's, whichever reactant brought their N.", "rates": "Harmonic transition-state theory, on the adsorbates' own modes less a saddle's lowest, with those under 50 cm⁻¹ raised to that, and ideal gases with their full entropy. There's no tunnelling, and equivalent paths count once. Diffusion and a molecule's landing in its adsorbed state are assumed to have no barrier. An atom joins or leaves a solid, with no barrier, as a bare adatom. On a flat face a lone one usually lies well above the solid, so the last ligand may leave more easily at a real step or island. A metal atom can also do so with one of the face's O, as at a kink, and in a further run with one halogen. Either can give etching, which may or may not be real. Where DFT's layers of a compound film's own elements, or of Al or Zn, gather into islands, atoms also pass straight between those and the solids, which can speed etching as well as growth, though a step's values are a lone adatom's. Other atoms first have to leave theirs.", "simulation": "Our own mean-field rate equations, with 15 sites a nm² and nothing fitted to measurements, ran from the clean face for up to 100 cycles. Residues can go on building up for thousands, so even a growth that isn't marked as still changing may later fall, or stop. By-products never return, one with a metal, Si or B but no C or H leaves no faster than its vapour pressure in that functional allows (where it isn't also a reactant, and the calculated solids and 100 Pa of O2 can make it up; RPBE's is often many powers of ten above the others', and can give false etching), and the face keeps its structure. In a cycle, residues stay on top and block the face, and a solid that their chemical potentials favour is only noted. The precursor was also run by itself, on the steps that all its cycles on this face share, and once more with its metal's carbides, nitrides, oxides and phosphides free to grow and one atomic layer of the film within reach. Any carbon of its own can also become graphite, with no barrier, in a third such run, and in no other. In those three its own O, and its N except on a nitride, are crowded as its other fragments are. No other solid has a surface of its own, so the model can miss the growth of an oxide that ends a real window. The cycles ended sooner only where they repeated exactly, or were very slow to integrate. Any others are marked as still changing if their deposit varied by over 5% plus 0.005 atoms a nm² in the last 30, unless they swing. A swing's mean can depend on the time steps. The metal and each calculated compound of the film's two elements can grow, with no barrier to nucleation or to mixing, though a bare metal atom reaches a compound only through its pure solid, and one atomic layer of the earlier film can react in each cycle, or in the whole of a reactant's run by itself. Many windows rest on that depth. Bare foreign adatoms that are under 1e-20 a site name no solid, unless the face also holds islands of them, or bare carbon chains.", "crowding": "A fragment's binding weakens as in DFT's layers of it, or of one with the same two or more atoms other than H, and steeply beyond the densest, which a small cell can make too sharp for a large ligand. Any other, and NH3, is raised by the layer's spreading pressure times its van der Waals footprint, and if it's volatile by at most its binding. Any attraction in DFT's layers is left out, unless single atoms gather into islands. A gas with a calculated vapour pressure counts as volatile above 1e-4 Pa, a sharp switch that can itself start or stop the growth. Only this cycle's own layers lend their curves, so another cycle on this face may crowd the same fragment differently. A molecule that may lie on top of the layer takes almost no room, so one that evaporates slowly can pile up past a layer. A metal complex's saddle is raised as its reactants are, and any other by the mean of its two sides. There are no hydrogen bonds between unlike species, so NH3 and H2O are hindered too much. In 5678 of our rev-vdW-DF2 calculations of a fragment or a saddle in a layer of another, made after this rule was chosen, the mean rise was 0.52 eV, and 0.80 eV by this rule, whose mean error was 0.50 eV (77% of the rises' mean size). 40% of those layers were of O, CO, Cl or F, and 75% on pure metals. A full layer can jam, since a step's products need their whole size in it, which can give a false lack of growth. Growth can be very sensitive to those sizes: making one residue 7% smaller cut one cycle's a hundredfold, and giving fragments that differ only in H their own sizes, in place of one, moved some onsets by over 200 K, in several functionals alike. The model also assumes that H crowds only H, that bare metal atoms crowd only each other, that a co-reactant's own O, N, halogen, Si, B, Al or Zn species crowd only each other (but for O beside a halide or oxide precursor), and that all the rest crowd each other. In DFT's layers those groups do crowd each other. The assumption stands in for a real layer's defects and for reactions on top of it, so the groups' amounts can add up to more than a real face holds. One further run has a single group."}, "checks_against_measurements": ["This model missed our pass mark against published processes (70% of each outcome right, and temperatures within 50 K, better than guessing their median and 75% in order). So did an earlier version, whose cases guided its changes. It ran at its own doses, on flat faces, and is fitted to no case, but wasn't built blind to any. Growth counted, self-limited or not, at any temperature that the paper tried, unless one foreign solid stayed favoured. The figures are rev-vdW-DF2's. Its new cases are too few for a pass. Of 6 processes that grew the metal, it grew it in 3, but all of those are just old cases with one more dose. In 6 that grew an oxide or a nitride, it grew no metal, but nothing else either. For 7 precursors, its temperatures of decomposition were a mean 219 K from the published ones (42% of the absolute temperature; +162 K with its sign), or 120 K (23%; +40 K) if their carbon can become graphite, against 85 K for guessing their median. Many of the published ones are only upper bounds, and one is disputed. On the old cases, which are no test of the changes, it grew the metal in 19 of the 24 that did (RPBE in 4, and rev-vdW-DF2 in 2 if every adsorbate crowds every other), and wrongly in 3 of the 11 that didn't. It was off by 78 K (16%; +58 K) in 18 lowest reported temperatures of growth, against 47 K for guessing, and by 267 K (50%; +255 K) in 8 of decomposition, or 126 K (24%; +37 K) with graphite, against 86 K. Temperatures outside 50 to 650 °C count as those ends, and without graphite 9 of the 15 precursors didn't decompose below 650 °C. Most of the processes that grew the metal burn the ligands of Ru, Rh or Ir, and none confirms the model's growth from a chloride, or of a silicide or an aluminide.", "The model also missed our pass mark on published processes for Co, Cu, Ni, Pt, W and four nitrides, with no silicide or aluminide among them. They were listed beforehand, but the model was then changed after runs on closely related cycles, and a few weren't calculated. In rev-vdW-DF2 it grew the metal in 13 of 15 that did (7 if every adsorbate crowds every other, and 4 in RPBE), though two of those were only a Cu precursor's own decomposition. The count stayed at 13 until more of nitrogen's steps were added, which made it 14, but that came after these results had been seen, so the gain is no test. It grew the metal in just 2 of 12 more that had been set aside as poorer tests. It grew a conducting nitride in 2 of 10 that did, and only from 450 °C. Of 28 that gave an oxide, another nitride or nothing, it wrongly grew the conductor in 11 (4 with that crowding), and nothing in 14. With O₂ or O₃ as the only co-reactant, all 12 processes of Co, Cu, Ni and W really gave oxides, but it gave the metal in 7. It was off by a mean 122 K (23% of the absolute temperature; +89 K with its sign) in 11 lowest reported temperatures of growth, most of all on the nitrides, against 79 K for guessing their median. In 11 temperatures of decomposition, many only bounds and none on Cu or Ni, it was off by 264 K (51%; +264 K), or 135 K (26%; +84 K) with graphite, against 66 K. Those figures count as 650 °C the 2 that didn't grow below that, and the 7 that didn't decompose (1 with graphite).", "Against the tabulated enthalpies of 26 whole reactions of 12 precursors (halides, carbonyls and RuO₄), for each molecule of precursor, the mean absolute error was 1.57 eV (47% of the mean size) in rev-vdW-DF2, 1.59 (47%) in r²SCAN+rVV10, 1.94 (57%) in optB88-vdW and 1.76 (52%) in RPBE. Every one was too far uphill in every method, so the methods' spread doesn't show this error. VASP repeated three of them in all but RPBE, and was a further 0.05 to 0.36 eV uphill (2% to 13% of the error). In rev-vdW-DF2, 93 differences between them of over 0.3 eV (5.1 on average) were 15% off, and 95% had the right sign. So rev-vdW-DF2 missed our pass mark (0.5 eV and 15%). For 3 that burn two precursors' ligands, the mean absolute error was 5.53 eV (8.9% of the mean size) in rev-vdW-DF2, 4.46 (7.1%) in r²SCAN+rVV10, 5.67 (9.1%) in optB88-vdW and 4.88 (7.8%) in RPBE. So rev-vdW-DF2 missed our pass mark (the same).", "Against 15 barriers of small molecules on Ru, Rh, Ir and NiAl, derived from measurements (three are those of functionals that match molecular beams, one of them RPBE), the mean absolute error was 0.41 eV (46% of the mean size) in rev-vdW-DF2, 0.50 (55%) in r²SCAN+rVV10, 0.35 (39%) in optB88-vdW and 0.16 (18%) in RPBE. On average rev-vdW-DF2 put the 7 from the gas 0.56 eV (77%) too low, the 5 splittings on the surface 0.29 eV (31%) too low and the 3 recombinations 0.28 eV (22%) too high. In rev-vdW-DF2, 29 differences between them of over 0.2 eV (0.87 on average) were 58% off, and 86% had the right sign. So rev-vdW-DF2 missed our pass mark (0.2 eV and 25%, with differences under 50% off and 85% right in sign). RPBE met it. Trends between faces are barely tested. No measured case had a halogen, a precursor or a large ligand, or was on Mo or a silicide.", "Against 9 binding energies of H, O and small molecules on Ru, Rh and Ir, derived from measurements, the mean absolute error was 0.33 eV (29% of the mean size) in rev-vdW-DF2, 0.49 (43%) in r²SCAN+rVV10, 0.33 (29%) in optB88-vdW and 0.29 (25%) in RPBE. In rev-vdW-DF2, all of them were too strong. RPBE's error is mostly that of NH₃ and two alkanes, which it binds too weakly or not at all. In rev-vdW-DF2, 7 differences between them of over 0.2 eV (0.61 on average) were 25% off, and 100% had the right sign. So rev-vdW-DF2 missed our pass mark (0.2 eV and 25%, with differences under 50% off and 85% right in sign). Trends between faces are barely tested. No measured case had a halogen, a precursor or a large ligand, or was on Mo or a compound."], "this_network": {"fragments": 59, "steps": {"with a saddle": 89, "with no saddle on their lowest proposed path": 9, "with an estimated top": 30, "dropped, since a fragment of theirs falls apart by itself": 2, "left out for want of a value": 4}, "layers": 7, "left_out": ["Ta(NH2)Br5* + H* → Ta(NH2)Br4* + HBr*", "Ta(NH)Br5* + H* → Ta(NH)Br4* + HBr*", "Ta(NH3)Br4* → Ta(HBr)(NH2)Br3*", "Ta(NH)Br4* → Ta(HBr)NBr3*"]}, "how_steps_are_given": "Each functional's list is the reaction energy and the barrier (electronic, in eV), and log10 of the rate constant per second at 200, 300 and 400 °C. All are for the bare face, and count from reactants that lie apart, so crowding changes them. A rate is the constant times each reactant's coverage, and a landing's is for one site at its dose's pressure. The bonds and the prefactor are rev-vdW-DF2's, and the prefactor goes with the electronic barrier at 300 °C. The lists of fastest steps rank only scissions, chosen transfers and desorption, and not additions or most other reverse steps, which may be faster.", "cycle": {"simulation": "rev-vdW-DF2's at 400 °C", "outcome": "no growth of TaN; a dose converts or removes nearly all of the main solid within reach, so the amounts may depend on that assumed depth", "route": "A closed route for one unit of film, which doesn't run at any useful rate. It's pieced together from the commonest steps in any of that simulation's cycles, with a preference for taking up a co-reactant and for ordinary by-products.", "net": {"reaction": "TaBr5(g) + H2(g) + NH3(g) → TaN(s) + 5 HBr(g)", "electronic energy, and free energy at 200, 300 and 400 °C with each gas at 1 bar, in eV": {"rev-vdW-DF2": [2.13, 0.58, 0.33, 0.08], "r²SCAN+rVV10": [2.29, 0.74, 0.49, 0.25], "optB88-vdW": [2.39, 0.83, 0.59, 0.34], "RPBE": [2.55, 1.0, 0.75, 0.51]}, "agreement": "The functionals agree on the sign at 300 °C, where they differ by up to 0.42 eV, or 78% of its mean size."}, "doses": [{"dose": "TaBr5", "sum": "2/3 TaN(s) + TaBr5(g) + N* → 5/3 TaNBr3*", "steps": [{"step": "TaBr5(g) → TaBr3* + 2 Br*", "note": "No minimum was found for TaBr5*, whose pieces stand for it.", "rev-vdW-DF2": [-7.22, 0.0, 3.5, 3.5, 3.4], "r²SCAN+rVV10": [-7.85, 0.0, 3.5, 3.5, 3.4], "optB88-vdW": [-7.26, 0.0, 3.5, 3.5, 3.4], "RPBE": [-4.98, 0.0, 3.5, 3.5, 3.4]}, {"step": "TaBr3* + N* → TaNBr3*", "rev-vdW-DF2": [-0.87, 0.83, 3.9, 5.5, 6.6], "r²SCAN+rVV10": [-0.95, 0.91, 3.1, 4.8, 6.0], "optB88-vdW": [-0.91, 0.8, 4.3, 5.8, 6.8], "RPBE": [-1.14, 0.61, 6.3, 7.4, 8.2], "bonds_at_the_saddle": "Ta–N 3.47 Å", "log10_prefactor": 12.8}, {"step": "TaN(s) → TaN*, as at a kink, with no saddle by assumption", "times": "2/3", "reaction_energy_eV": {"rev-vdW-DF2": 1.39, "r²SCAN+rVV10": 1.53, "optB88-vdW": 1.29, "RPBE": 1.14}}, {"step": "TaN* + Br* → TaNBr*", "times": "2/3", "rev-vdW-DF2": [-0.06, 0.32, 9.0, 9.6, 10.0], "r²SCAN+rVV10": [-0.09, 0.28, 9.3, 9.9, 10.2], "optB88-vdW": [0.01, 0.32, 9.0, 9.6, 10.0], "RPBE": [-0.23, 0.24, 9.8, 10.3, 10.6], "bonds_at_the_saddle": "Ta–Br 3.33 Å", "log10_prefactor": 12.4}, {"step": "TaNBr* + Br* → TaNBr2*", "times": "2/3", "rev-vdW-DF2": [0.16, 0.46, 7.4, 8.2, 8.8], "r²SCAN+rVV10": [0.12, 0.46, 7.4, 8.3, 8.9], "optB88-vdW": [0.1, 0.48, 7.2, 8.1, 8.7], "RPBE": [0.14, 0.53, 6.7, 7.7, 8.3], "bonds_at_the_saddle": "Ta–Br 3.12 Å", "log10_prefactor": 12.3}, {"step": "TaNBr2* + Br* → TaNBr3*", "times": "2/3", "note": "Its lowest proposed path had no saddle. Any further barrier is the height of a pose on that path over the lowest one.", "rev-vdW-DF2": [0.64, 0.64, 5.9, 7.2, 8.1], "r²SCAN+rVV10": [0.75, 0.75, 4.8, 6.3, 7.3], "optB88-vdW": [0.66, 0.66, 5.8, 7.1, 8.0], "RPBE": [0.63, 0.63, 6.1, 7.3, 8.2], "log10_prefactor": 12.9}]}, {"dose": "H2", "sum": "5/3 TaNBr3* + 5/2 H2(g) → 5/3 TaN(s) + 5 HBr(g)", "steps": [{"step": "TaNBr3* → TaNBr2* + Br*", "times": "5/3", "note": "Its lowest proposed path had no saddle. Any further barrier is the height of a pose on that path over the lowest one.", "rev-vdW-DF2": [-0.64, 0.0, 13.0, 13.1, 13.1], "r²SCAN+rVV10": [-0.75, 0.0, 13.0, 13.1, 13.1], "optB88-vdW": [-0.66, 0.0, 13.0, 13.1, 13.1], "RPBE": [-0.63, 0.0, 13.0, 13.1, 13.1], "log10_prefactor": 13.1}, {"step": "TaNBr2* → TaNBr* + Br*", "times": "5/3", "rev-vdW-DF2": [-0.16, 0.3, 9.1, 9.6, 10.0], "r²SCAN+rVV10": [-0.12, 0.33, 8.8, 9.4, 9.8], "optB88-vdW": [-0.1, 0.38, 8.3, 9.0, 9.5], "RPBE": [-0.14, 0.38, 8.3, 9.0, 9.4], "bonds_at_the_saddle": "Ta–Br 3.12 Å", "log10_prefactor": 12.3}, {"step": "TaNBr* → TaN* + Br*", "times": "5/3", "rev-vdW-DF2": [0.06, 0.38, 8.3, 9.0, 9.5], "r²SCAN+rVV10": [0.09, 0.37, 8.4, 9.1, 9.6], "optB88-vdW": [-0.01, 0.3, 9.1, 9.7, 10.1], "RPBE": [0.23, 0.47, 7.4, 8.2, 8.8], "bonds_at_the_saddle": "Ta–Br 3.33 Å", "log10_prefactor": 12.4}, {"step": "H2(g) → 2 H*", "times": "5/2", "note": "No minimum was found for H2*, whose pieces stand for it.", "rev-vdW-DF2": [-1.92, 0.0, 5.8, 5.7, 5.7], "r²SCAN+rVV10": [-2.09, 0.0, 5.8, 5.7, 5.7], "optB88-vdW": [-1.9, 0.0, 5.8, 5.7, 5.7], "RPBE": [-1.61, 0.0, 5.8, 5.7, 5.7]}, {"step": "TaN* → TaN(s), as at a kink, with no saddle by assumption", "times": "5/3", "reaction_energy_eV": {"rev-vdW-DF2": -1.39, "r²SCAN+rVV10": -1.53, "optB88-vdW": -1.29, "RPBE": -1.14}}, {"step": "Br* + H* → HBr*", "times": "5", "rev-vdW-DF2": [2.73, 2.85, -16.5, -11.2, -7.5], "r²SCAN+rVV10": [2.93, 3.04, -18.6, -12.9, -8.9], "optB88-vdW": [2.76, 2.89, -16.9, -11.5, -7.8], "RPBE": [2.65, 2.71, -15.0, -9.9, -6.4], "bonds_at_the_saddle": "Br–H 1.48 Å", "log10_prefactor": 13.9}, {"step": "HBr* → HBr(g)", "times": "5", "rev-vdW-DF2": [0.85, 0.85, 6.2, 7.7, 8.7], "r²SCAN+rVV10": [0.94, 0.94, 5.3, 6.9, 8.0], "optB88-vdW": [0.88, 0.88, 5.9, 7.4, 8.4], "RPBE": [0.31, 0.31, 11.9, 12.4, 12.7], "log10_prefactor": 15.1}]}, {"dose": "NH3", "sum": "NH3(g) → 3/2 H2(g) + N*", "steps": [{"step": "NH3(g) → NH3*", "rev-vdW-DF2": [-1.69, 0.0, 5.3, 5.2, 5.2], "r²SCAN+rVV10": [-1.84, 0.0, 5.3, 5.2, 5.2], "optB88-vdW": [-1.72, 0.0, 5.3, 5.2, 5.2], "RPBE": [-1.22, 0.0, 5.3, 5.2, 5.2]}, {"step": "NH3* → NH2* + H*", "rev-vdW-DF2": [-1.23, 0.82, 5.1, 6.3, 7.1], "r²SCAN+rVV10": [-1.3, 0.83, 4.9, 6.1, 7.0], "optB88-vdW": [-1.26, 0.85, 4.7, 6.0, 6.9], "RPBE": [-1.04, 0.94, 3.7, 5.2, 6.2], "bonds_at_the_saddle": "N–H 1.40 Å", "log10_prefactor": 13.4}, {"step": "NH2* → NH* + H*", "rev-vdW-DF2": [-0.64, 1.0, 4.3, 5.8, 6.9], "r²SCAN+rVV10": [-0.66, 1.03, 3.9, 5.5, 6.7], "optB88-vdW": [-0.66, 1.06, 3.6, 5.3, 6.5], "RPBE": [-0.55, 1.1, 3.2, 4.9, 6.2], "bonds_at_the_saddle": "N–H 1.44 Å", "log10_prefactor": 14.6}, {"step": "NH* → H* + N*", "rev-vdW-DF2": [-0.04, 1.58, -2.6, 0.1, 2.0], "r²SCAN+rVV10": [-0.03, 1.64, -3.1, -0.3, 1.6], "optB88-vdW": [-0.07, 1.62, -3.0, -0.2, 1.8], "RPBE": [-0.02, 1.62, -2.9, -0.2, 1.8], "bonds_at_the_saddle": "N–H 1.46 Å", "log10_prefactor": 14.1}, {"step": "2 H* → H2(g)", "times": "3/2", "note": "No minimum was found for H2*, whose pieces stand for it.", "rev-vdW-DF2": [1.92, 1.92, -4.5, -1.0, 1.4], "r²SCAN+rVV10": [2.09, 2.09, -6.3, -2.5, 0.2], "optB88-vdW": [1.9, 1.9, -4.3, -0.9, 1.6], "RPBE": [1.61, 1.61, -1.2, 1.7, 3.8], "log10_prefactor": 15.9}]}]}, "competing_reactions": {"fastest_steps_of_each_reactant_and_ligand": {"NH3*": [{"step": "NH3* + N* → NH2* + NH*", "rev-vdW-DF2": [-1.19, 0.25, 10.9, 11.1, 11.2], "r²SCAN+rVV10": [-1.27, 0.26, 10.7, 11.0, 11.1], "optB88-vdW": [-1.19, 0.29, 10.4, 10.7, 10.9], "RPBE": [-1.02, 0.39, 9.4, 9.8, 10.2], "bonds_at_the_saddle": "N–H 1.34 Å, N–H 1.34 Å", "log10_prefactor": 13.2}, {"step": "NH3* + NH* → 2 NH2*", "rev-vdW-DF2": [-0.59, 0.72, 5.4, 6.5, 7.2], "r²SCAN+rVV10": [-0.64, 0.74, 5.2, 6.3, 7.1], "optB88-vdW": [-0.6, 0.77, 4.8, 6.0, 6.9], "RPBE": [-0.49, 0.88, 3.7, 5.1, 6.1], "bonds_at_the_saddle": "N–H 1.34 Å, H–N 1.35 Å", "log10_prefactor": 12.8}, {"step": "NH3* → NH2* + H*", "values": "as above"}, {"step": "NH3* → NH3(g)", "rev-vdW-DF2": [1.69, 1.69, -1.3, 1.6, 3.6], "r²SCAN+rVV10": [1.84, 1.84, -3.0, 0.2, 2.5], "optB88-vdW": [1.72, 1.72, -1.6, 1.3, 3.4], "RPBE": [1.22, 1.22, 3.7, 5.7, 7.1], "log10_prefactor": 16.4}]}, "the_precursor_alone": {"about": "One dose and purge of the precursor on the clean face at 400 °C, in rev-vdW-DF2's simulation.", "gases_given_off_less_taken_up_per_nm2": {"TaBr4(g)": 12, "TaBr5(g)": -11}, "left_on_each_nm2": {"Br*": 3.1, "TaNBr3*": 1.3, "N*": 1.0}, "doubt": "For its gases to leave at 400 °C, the model's crowding has to weaken their binding: TaBr4's by at least 2.8 eV. On a real face they may stay, or react in another way.", "one_of_its_routes": "TaBr5(g) → TaBr4(g) + Br*", "steps": [{"step": "TaBr5(g) → TaBr3* + 2 Br*", "values": "as above"}, {"step": "TaBr3* + Br* → TaBr4*", "rev-vdW-DF2": [0.76, 0.95, 2.3, 4.0, 5.3], "r²SCAN+rVV10": [0.8, 0.99, 1.9, 3.7, 5.0], "optB88-vdW": [0.74, 0.99, 1.9, 3.7, 5.0], "RPBE": [0.64, 0.97, 2.1, 3.9, 5.2], "bonds_at_the_saddle": "Ta–Br 3.13 Å", "log10_prefactor": 12.4}, {"step": "TaBr4* → TaBr4(g)", "rev-vdW-DF2": [5.45, 5.45, -38.5, -28.6, -21.6], "r²SCAN+rVV10": [5.73, 5.73, -41.5, -31.1, -23.8], "optB88-vdW": [5.45, 5.45, -38.6, -28.6, -21.7], "RPBE": [3.45, 3.45, -17.2, -11.0, -6.7], "log10_prefactor": 19.3}]}, "by_thermodynamics": {"about": "Each reactant's most favourable overall reaction by itself or with the film, whatever its rate, among the calculated solids and this network's gases, by rev-vdW-DF2's free energy at 300 °C.", "TaBr5": "none", "H2": "none", "NH3": {"reaction": "5 TaN(s) + NH3(g) → Ta5N6(s) + 3/2 H2(g)", "electronic energy, and free energy at 200, 300 and 400 °C with each gas at 1 bar, in eV": {"rev-vdW-DF2": [-0.01, -0.57, -0.62, -0.67], "r²SCAN+rVV10": [0.12, -0.44, -0.49, -0.54], "optB88-vdW": [-0.15, -0.71, -0.76, -0.81], "RPBE": [0.42, -0.15, -0.19, -0.25]}, "agreement": "The functionals agree on the sign at 300 °C, where they differ by up to 0.57 eV, or 111% of its mean size."}}, "decomposition_in_the_gas": {"method": "Single points in Gaussian bases in our DFT code, on PBE0-D3(BJ) structures, for the single steps that a search with the learned potential OrbMol-v2 found likeliest. Saddles have transition-state theory's rates, and bonds that break without one a ceiling, from rejoining at every collision. The rates are for 10 Pa of the vapour in 100 Pa of N2, and are forward ones alone, so less is lost where the products rejoin. Surfaces, chains and routes of several steps aren't counted, and can be far faster. Against 5 measured rates of silanes' and aluminium alkyls' eliminations at high pressure, the rates were off by a mean factor of 18.1 in ωB97M-V, 19.8 in PBE0-D3(BJ) and 86.0 in r²SCAN-D4. As free-energy barriers, in ωB97M-V, 8 differences between them of over 0.2 eV (0.68 on average) were 29% off, and 100% had the right sign. So ωB97M-V missed our pass mark (tenfold, with differences under 50% off and 85% right in sign). No transition metal's rate was checked, nor the slowing at low pressure. These rates aren't in the simulation.", "TaBr5": {"fastest_at_400_°C": "TaBr5 → TaBr4 + Br", "log10 of a ceiling on the calculated channels' forward rate per second at 200, 300 and 400 °C": {"ωB97M-V": [-10.3, -5.7, -2.6], "PBE0-D3(BJ)": [-13.0, -7.9, -4.4], "r²SCAN-D4": [-14.1, -8.8, -5.1], "ωB97M(2)": [-13.2, -8.0, -4.5], "CCSD(T)": [-12.8, -7.7, -4.2]}}, "H2": {"fastest_at_400_°C": "H2 → 2 H", "log10 of a ceiling on the calculated channels' forward rate per second at 200, 300 and 400 °C": {"ωB97M-V": [-39.8, -31.6, -25.8], "PBE0-D3(BJ)": [-38.0, -30.1, -24.5], "r²SCAN-D4": [-39.4, -31.3, -25.6], "ωB97M(2)": [-39.8, -31.6, -25.8], "CCSD(T)": [-40.2, -31.9, -26.1]}}, "NH3": {"fastest_at_400_°C": "NH3 → NH2 + H", "log10 of a ceiling on the calculated channels' forward rate per second at 200, 300 and 400 °C": {"ωB97M-V": [-38.2, -29.6, -23.6], "PBE0-D3(BJ)": [-36.8, -28.6, -22.7], "r²SCAN-D4": [-36.3, -28.1, -22.3], "ωB97M(2)": [-38.4, -29.8, -23.8], "CCSD(T)": [-37.9, -29.4, -23.5]}}}}, "simulated_growth": {"about": "Simulated every 25 °C. Growth is the metal's atoms a nm² in the last cycle, and counts from 0.15. It's unlimited, as in chemical vapour deposition, if it's over 30 or if a dose of the precursor by itself still deposits over a quarter as much after 200 to 1,900 s of it, on the shared steps, which lack any traps or routes that this cycle's add. That deposit may then still be changing, by tenfold or more. What one reactant deposits otherwise is named at about that share, and etching is a net loss of the metal. Such rates assume an endless supply of gas. Self-limited growth needn't be saturated, since the cycle may clear the residues that stop a reactant by itself. A window is where growth is self-limited, the metal's share of the deposit is within 9 at.% of the film's, the precursor doesn't go on depositing with its residues, and no foreign solid is named. One is named only if it's favoured at the end of every dose (in unlimited growth, of the precursor's), among the elements and the incomplete set of compounds, nearly all binary, that were calculated. The face also has to hold over one atom a nm² of each of its foreign elements, even if only in whole ligands, so a solid may be favoured within a window too. Of several, the one that gains most for each of its atoms is named, though another may be more stable. Where the cycles swing, and no solid passes that test in all of them, one that passes it in over half of them is named. Wherever growth passed those tests as self-limited, up to five cycles were also run with the precursor's dose 100 times as long, and likewise with that of any co-reactant with Al or Zn. The precursor's part of a deposit is its metal, and that co-reactant's is all the rest. Unless that part was then under 4.5 atoms a nm², or under 7.5 times the usual growth, whole runs followed with the dose 10 and 100 times as long, and one that swings gives its mean. A rise from one length to the next is steep if each usual dose's length adds over 0.15 atoms a nm², and over a quarter of the usual growth. Growth doesn't count as self-limited where that part passes 45 atoms a nm² (80 for the precursor on a metal, with a co-reactant of Si or B, or with one of Al or Zn where the precursor alone deposits under 0.15) with or after a steep rise, even if it then levels off. Where the hundredfold dose gave under 45, but over 13.5 and over 22.5 times the usual growth, a dose 1,000 times as long was run too, which counts only if its own rise is steep. All those runs start from the clean face, which a longer dose can poison sooner, so a rise can be missed. The amounts are given up to 400 °C, and not for the further runs. All four functionals put every checked deposition from a halide, a carbonyl or RuO4 too far uphill, by about half of its enthalpy's mean size, so a lack of growth, or etching, may be false even where they agree.", "doubt": "On a nitride the model has only some of the states through which a real cycle may run, and the metal has to lose its halogens and organic ligands before it joins the film. That can decide the outcome, so a lack of growth may be false. In rev-vdW-DF2 at 300 to 400 °C a dose converts or removes nearly all of the main solid in the one layer within reach, so with a deeper reach it might go on.", "rev-vdW-DF2": {"outcomes": {"50 to 275 °C": "no growth of TaN", "300 to 400 °C": "no growth of TaN; a dose converts or removes nearly all of the main solid within reach, so the amounts may depend on that assumed depth", "425 to 650 °C": "etching; a dose converts or removes nearly all of the main solid within reach, so the amounts may depend on that assumed depth"}, "°C": [100, 150, 200, 250, 300, 350, 400], "Ta in a cycle": [0, 0, 0, 0, 0, 0, -0.09], "N in a cycle": [0, 0, 0, 0, 0, 0, -0.09], "Ta from the precursor alone": [0, 0, 0, 0, -0.023, -0.19, "etches all within reach"], "at_400_°C_where_the_cycles_give_no_growth": {"left_on_each_nm2": {"N*": 3.6, "TaNBr3*": 2.1, "Br*": 1.6, "H*": 0.065}}}, "r²SCAN+rVV10": {"outcomes": {"50 to 325 °C": "no growth of TaN", "350 to 450 °C": "no growth of TaN; a dose converts or removes nearly all of the main solid within reach, so the amounts may depend on that assumed depth", "475 to 650 °C": "etching; a dose converts or removes nearly all of the main solid within reach, so the amounts may depend on that assumed depth"}, "°C": [100, 150, 200, 250, 300, 350, 400], "Ta in a cycle": [0, 0, 0, 0, 0, -0.0081, 0], "N in a cycle": [0.033, 0, 0, 0, 0, -0.008, 0], "Ta from the precursor alone": [0, 0, 0, 0, 0, -0.037, -0.22], "at_400_°C_where_the_cycles_give_no_growth": {"left_on_each_nm2": {"N*": 3.6, "TaNBr3*": 2.3, "Br*": 1.3, "H*": 0.79}, "most_limiting_step": "Br* + H* → HBr*, in the dose and purge of H2. Its barrier on the bare face is 3.04 eV. Made ten times faster both ways, it raises the growth a few cycles later from -0.0013 to 0.0025, the most of 27 tried that pile up no residue. Over the last 20 of 200 more cycles the mean growth is 0.0022 with that haste, and -0.0013 without."}}, "optB88-vdW": {"outcomes": {"50 to 400 °C": "no growth of TaN", "425 °C": "no growth of TaN; a dose converts or removes nearly all of the main solid within reach, so the amounts may depend on that assumed depth", "450 to 650 °C": "etching; a dose converts or removes nearly all of the main solid within reach, so the amounts may depend on that assumed depth"}, "°C": [100, 150, 200, 250, 300, 350, 400], "Ta in a cycle": [0, 0, 0, 0, 0, 0, 0], "N in a cycle": [0, 0, 0, 0, 0, 0, 0], "Ta from the precursor alone": [0, 0, 0, 0, -0.23, 0, "etches all within reach"], "at_400_°C_where_the_cycles_give_no_growth": {"left_on_each_nm2": {"N*": 3.6, "TaNBr3*": 2.5, "Br*": 0.85}, "most_limiting_step": "Br* + H* → HBr*, in the dose and purge of H2. Its barrier on the bare face is 2.89 eV. Made ten times faster both ways, it raises the growth a few cycles later from -0.00063 to 0.0065, the most of 26 tried that pile up no residue. Over the last 20 of 200 more cycles the mean growth is 0.0065 with that haste, and -0.00063 without."}}, "RPBE": {"outcomes": {"50 to 325 °C": "no growth of TaN", "350 to 400 °C": "no growth of TaN; a dose converts or removes nearly all of the main solid within reach, so the amounts may depend on that assumed depth", "425 to 650 °C": "etching; a dose converts or removes nearly all of the main solid within reach, so the amounts may depend on that assumed depth"}, "°C": [100, 150, 200, 250, 300, 350, 400], "Ta in a cycle": [0, 0, 0, 0, 0, -0.011, -0.12], "N in a cycle": [0, 0.018, 0, 0, 0, -0.011, -0.12], "Ta from the precursor alone": [0, -0.0085, 0, 0, -0.061, 0, "etches all within reach"], "at_400_°C_where_the_cycles_give_no_growth": {"left_on_each_nm2": {"N*": 3.6, "Br*": 2.7, "TaNBr3*": 0.74}}}, "rev-vdW-DF2, if every adsorbate crowds every other": {"50 to 525 °C": "no growth of TaN", "550 to 650 °C": "self-limited growth; a dose converts or removes nearly all of the main solid within reach, so the amounts may depend on that assumed depth"}, "rev-vdW-DF2, if a metal atom can join or leave the film with one halogen, as at a kink": {"50 to 300 °C": "no growth of TaN", "325 to 400 °C": "no growth of TaN; a dose converts or removes nearly all of the main solid within reach, so the amounts may depend on that assumed depth", "425 to 650 °C": "etching; a dose converts or removes nearly all of the main solid within reach, so the amounts may depend on that assumed depth"}}, "one_simulated_cycle": {"about": "Cycle 9 of rev-vdW-DF2's simulation at 400 °C, on each nm². Only the largest amounts are given.", "doses": [{"dose": "TaBr5", "gases_given_off_less_taken_up": {"TaBr4(g)": 0.48, "TaBr5(g)": -0.41, "N2(g)": 0.22, "H2(g)": 0.02, "Br2(g)": 0.0076}, "left_after_its_purge": {"N*": 3.6, "TaNBr3*": 2.2, "Br*": 1.4}, "change_in_solids": {"TaN(s)": 1.6, "Ta5N6(s)": -0.33, "Ta4N5(s)": -0.022}}, {"dose": "H2", "gases_given_off_less_taken_up": {"H2(g)": -0.57, "NH3(g)": 0.36, "TaBr5(g)": 0.019, "N2(g)": 0.016, "HBr(g)": 0.012}, "left_after_its_purge": {"N*": 3.6, "TaNBr3*": 2.1, "Br*": 1.6, "H*": 0.065}, "change_in_solids": {"TaN(s)": 1.8, "Ta5N6(s)": -0.29, "Ta4N5(s)": -0.043}}, {"dose": "NH3", "gases_given_off_less_taken_up": {"H2(g)": 3900, "NH3(g)": -2600, "N2(g)": 1300, "HBr(g)": 0.0072}, "left_after_its_purge": {"N*": 3.6, "TaNBr3*": 2.1, "Br*": 1.6, "H*": 0.065}, "change_in_solids": {"TaN(s)": -3.5, "Ta5N6(s)": 0.63, "Ta4N5(s)": 0.064, "Ta3N5(s)": 0.023}}]}, "simulated_window_up_to_400_°C": {"rev-vdW-DF2": "none", "r²SCAN+rVV10": "none", "optB88-vdW": "none", "RPBE": "none", "agreement": "No functional has one.", "rev-vdW-DF2, if every adsorbate crowds every other": "none", "rev-vdW-DF2, if the steps whose tops weren't found have no barrier": "none", "rev-vdW-DF2, if a metal atom can join or leave the film with one halogen, as at a kink": "none"}}